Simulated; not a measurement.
{"formula": "Mn2ZrF8", "space_group": "I-4", "property": "effective masses", "method": {"name": "r²SCAN+U without spin–orbit coupling or phonons, as the bare bands' conductivity masses, averaged over each edge's carriers at 300 K", "program": "The DFT code and BoltzTraP2 26.3.1"}, "notes": ["A carrier's mass is the harmonic mean over directions.", "The distance to the next band is the least at one k-point, among the states within 0.1 eV of the edge.", "The moments are held in their order, which a real crystal may have lost at 300 K. Another order, even of nearly the same energy, can halve or double a heavy mass.", "Values are capped at 50 mₑ. A heavier mass is only rough, and the interpolation's noise can make it far too light.", "These masses can depend strongly on the U, and with the same U two codes differed by a quarter in one of our tests. Real carriers in such a crystal may hop as small polarons, which are left out.", "The remaining notes are on the crystal's structure and ground state.", "In our tests on five chlorides and bromides, the gap in r²SCAN with a U was up to 1.5 eV too narrow. We have tested no fluoride, whose gap may be several eV too narrow.", "r²SCAN+U can choose the wrong magnetic order, or give one to a crystal that really has none."], "caution": "Some of these results are doubtful; see the notes after them.", "structure": {"cell": {"a": 4.996, "c": 10.87}, "sites": [["Mn", "4e", 0, 0, 0.3229], ["Zr", "2a", 0, 0, 0], ["F", "8g", 0.182, 0.189, 0.1682], ["F", "8g", 0.2241, 0.7627, 0.5612]], "relaxed_in": "r²SCAN+U (U = 1.7 eV on Mn)", "starting_structure": "a calculated one from the Open Quantum Materials Database"}, "values": {"electron_mass_mₑ": 36, "electron_masses_by_direction_mₑ": {"in the ab plane": 26, "along c": "over 50"}, "electron_density_of_states_mass_mₑ": 13, "effective_density_of_conduction_states_at_300_K_per_cm3": 1.2e+21, "distance_to_the_next_conduction_band_of_its_spin_eV": 0.03, "hole_mass_mₑ": 10, "hole_masses_by_direction_mₑ": {"in the ab plane": 6.9, "along c": "over 50"}, "hole_density_of_states_mass_mₑ": 27, "effective_density_of_valence_states_at_300_K_per_cm3": 3.6e+21, "distance_to_the_next_valence_band_of_its_spin_eV": 0.0}, "ground_state": {"method": "r²SCAN+U", "program": "dft", "energy_above_hull_meV_per_atom": 0, "magnetic_order": "antiferromagnetic"}, "notes_on_the_results": {"notes": ["Electrons: 25.7 mₑ in the ab plane and 150 along c, with a harmonic mean of 35.5. Their density-of-states mass, with all bands and valleys, is 13.5 mₑ. At the edge's own wavevector, the next band of its spin lies 0.16 eV higher. Among the states within 0.1 eV of the edge, that vertical distance falls to about 0.03 eV.", "Holes: 6.86 mₑ in the ab plane and over 1800 along c, with a harmonic mean of 10.3. Their density-of-states mass, with all bands and valleys, is 27.3 mₑ. Two bands of one spin meet at the edge.", "The magnetic cell is twice as large as the crystal's primitive cell. That folds the bands, so the next band can be the same one, brought from another wavevector.", "The remaining notes are on the crystal's structure and ground state.", "The crystal's structure is within 0.1 Å of space group I-42m."], "on_the_method": {"known_error": "We have no test on magnets or on bands as narrow as its electrons' and holes', whose masses depend strongly on the functional and the U, and whose real carriers often hop as small polarons."}}, "run_times": {"this_property": ["r²SCAN+U single point with band energies, 6 runs (22 atoms, 144 k-points, spin-polarised): from 17 s (bands at 1 k-point) to 2.2 min (bands at 320 k-points) on 16 vCPUs (AMD EPYC), summing to 7.8 min.", "BoltzTraP2, band interpolation and Boltzmann transport (22 atoms, 14 bands, 451 irreducible k-points): 5 s on 4 vCPUs (AMD EPYC).", "Together these used 2.1 vCPU-hours."]}}